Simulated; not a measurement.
{"formula": "V3OF11", "space_group": "P2_1", "property": "Bader charges", "method": {"name": "r²SCAN+U+rVV10 (U = 1 eV on V), with Bader's analysis of the density", "program": "our DFT code", "known_error": "In our tests on over 100 crystals, our DFT code's and VASP's mean charges of an element differed by 0.01 e in the median, and by about 0.3 e at most, in perchlorates, where our DFT code's match a calculation with all the electrons."}, "notes": ["Sites are numbered by element in the order of the structure's list, and are given only where an element's atoms differ by 0.05 e or more.", "A Bader charge is not an oxidation state: in a salt it's usually smaller, and in an alloy it also counts how the atoms share the space.", "Our own script averages the atoms' charges, and gives any maximum of the density on a bond between two like atoms of a non-metal or metalloid to those atoms.", "The remaining notes are on the crystal's structure and ground state.", "In our tests on five chlorides and bromides, the gap in r²SCAN with a U was up to 1.5 eV too narrow. We have tested no fluoride, whose gap may be several eV too narrow.", "r²SCAN+U+rVV10 can choose the wrong magnetic order, or give one to a crystal that really has none.", "A U can give moments to a compound with one d electron that really has none, as it does the metal SrVO₃, and VO₂, whose ions really pair."], "caution": "The crystal's structure or ground state is in some doubt; see the notes after the results.", "structure": {"cell": {"a": 5.346, "b": 4.954, "c": 13.866, "beta": 98.47}, "sites": [["V", "2a", 0.1084, 0, 0.1646], ["V", "2a", 0.2501, 0.4839, 0.5], ["V", "2a", 0.3622, 0.0139, 0.8291], ["O", "2a", 0.1055, 0.181, 0.7995], ["F", "2a", 0.0593, 0.8544, 0.0502], ["F", "2a", 0.0664, 0.7935, 0.5345], ["F", "2a", 0.1064, 0.0953, 0.2846], ["F", "2a", 0.2287, 0.5997, 0.3816], ["F", "2a", 0.2136, 0.6946, 0.8685], ["F", "2a", 0.2791, 0.2953, 0.1311], ["F", "2a", 0.2706, 0.3563, 0.617], ["F", "2a", 0.4015, 0.8565, 0.7203], ["F", "2a", 0.4153, 0.7967, 0.2002], ["F", "2a", 0.4363, 0.1727, 0.4654], ["F", "2a", 0.446, 0.0987, 0.9507]], "relaxed_in": "r²SCAN+U+rVV10 (U = 1 eV on V)", "starting_structure": "a calculated one from the Materials Project"}, "values": {"mean_charges_e": {"V": 2.46, "O": -0.78, "F": -0.6}, "charges_of_unlike_sites_e": {"V1": 2.42, "V2": 2.44, "V3": 2.51, "F1": -0.54, "F2": -0.68, "F3": -0.55, "F4": -0.54, "F5": -0.66, "F6": -0.66, "F7": -0.54, "F8": -0.54, "F9": -0.67, "F10": -0.68, "F11": -0.53}, "mean_basin_volumes_Å3": {"V": 6.5, "O": 13.4, "F": 13.5}}, "ground_state": {"method": "r²SCAN+U+rVV10", "program": "our DFT code", "energy_above_hull_meV_per_atom": 13, "magnetic_order": "ferrimagnetic", "kind_of_order_is_decided_in_this_method": false}, "notes_on_the_results": {"notes": ["The remaining notes are on the crystal's structure and ground state.", "Another structure of this formula, one from the Materials Project in space group Pc, lies 7 meV per atom below the crystal.", "The magnetic order is undecided, since the lowest states are too close to rank with confidence."]}, "run_times": {"this_property": ["Our DFT code, r²SCAN+U+rVV10 single point with Bader charges (30 atoms, 112 k-points, spin-polarised): 69 s on 16 vCPUs (AMD EPYC)."]}}